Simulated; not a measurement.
{"formula": "Y3HfCo8", "space_group": "R3m", "property": "magnetic ground state among collinear orders", "method": {"name": "r²SCAN", "program": "dft", "known_error": "On metals of V to Ni other than oxides and halides in our tests, it told rightly whether a magnet has a net moment or is an antiferromagnet in 82 of 96, made strong magnets' net moments 14% too large on average, and gave moments to 13 of 22 that have no magnetic order. Its competing phases and elements may have used any of our builds. Put on one zero, their energies agreed within 0.13 meV per atom in nine of ten, but about one magnetic run in fifty ended in another state."}, "notes": ["The moments are spins alone, and a site's is that within a sphere whose radius is about 0.4 of its atom's shortest bond.", "A label such as Y1 counts that element's sites, in the structure's order.", "The values with spin–orbit coupling rest on a further run, with no atom moved and the spins started along c. All the others leave it out.", "Moments that are too large can reverse the polarisation's sign, as they do in iron.", "r²SCAN puts the magnetic metals Cr, Fe and Co too low in energy beside many of their compounds, so one that has been made can seem unstable, most of all where that element is among its competing phases.", "In our tests r²SCAN made most magnetic metals' net moments too large, a few by over half. A weak moment can be several times too large, and even a large one may not be real."], "caution": "Some of these results are doubtful; see the notes after them.", "values": {"magnetic_order": "ferromagnetic", "kind_of_order_is_decided_in_this_method": true, "net_moment_μB_per_formula_unit": 8.19, "magnetisation_T": 0.53, "site_moments_μB": {"Y1": -0.26, "Y2": -0.31, "Y3": -0.29, "Hf": -0.39, "Co1": 1.73, "Co2": 1.45, "Co3": 1.42, "Co4": 1.42}, "spin_polarisation_at_fermi_level_percent": -33, "with_spin_orbit": {"sizes_of_spin_moments_μB": {"Y": 0.29, "Hf": 0.39, "Co": {"from": 1.41, "to": 1.71}}, "net_spin_moment_μB_per_formula_unit": 7.98}, "without_it_on_the_same_k_points": {"sizes_of_spin_moments_μB": {"Y": 0.29, "Hf": 0.4, "Co": {"from": 1.41, "to": 1.72}}, "net_spin_moment_μB_per_formula_unit": 7.98}, "list_of_orders": [{"order": "parallel spins", "energy_meV_per_magnetic_atom": 0}, {"order": "spins opposed in none of the Co1–Co3 pairs at 2.44 Å, none of the Co1–Co4 pairs at 2.45 Å, none of the Co2–Co4 pairs at 2.54 Å and all of the Co2–Co3 pairs at 2.55 Å", "energy_meV_per_magnetic_atom": 45}, {"order": "spins opposed in none of the Co1–Co3 pairs at 2.44 Å, none of the Co1–Co4 pairs at 2.45 Å, all of the Co2–Co4 pairs at 2.54 Å and none of the Co2–Co3 pairs at 2.55 Å", "energy_meV_per_magnetic_atom": 47}, {"order": "spins opposed in all of the Co1–Co3 pairs at 2.44 Å, none of the Co1–Co4 pairs at 2.45 Å, none of the Co2–Co4 pairs at 2.54 Å and none of the Co2–Co3 pairs at 2.55 Å", "energy_meV_per_magnetic_atom": 49}]}, "structure": {"cell": {"a": 5.068, "c": 24.23}, "sites": [["Y", "3a", 0, 0, 0], ["Y", "3a", 0, 0, 0.1265], ["Y", "3a", 0, 0, 0.498], ["Hf", "3a", 0, 0, 0.624], ["Co", "3a", 0, 0, 0.3115], ["Co", "3a", 0, 0, 0.8115], ["Co", "9b", 0.164, 0.836, 0.8984], ["Co", "9b", 0.1703, 0.8297, 0.3918]], "relaxed_in": "r²SCAN", "starting_structure": "a calculated one from the Alexandria database"}, "ground_state": {"method": "r²SCAN", "program": "dft", "energy_above_hull_meV_per_atom": 76}, "notes_on_the_results": {"notes": ["By their coarse meshes of k-points, the list's energies can be several meV off.", "The polarisation is averaged over about 0.1 eV, and is negative since it favours the minority spin.", "The opposed moments on Y and Hf are too small to count in the order's name, and over 0.5 μB they would make it ferrimagnetic.", "This is the lowest state found from 23 collinear starts. The list's distances and energies, per Co, are from rougher runs with fewer k-points, on the structure relaxed from parallel spins. With the two compared states relaxed and with the full k-points, the best other state of short period (spins opposed in all of the Co1–Co3 pairs at 2.44 Å, none of Co1–Co4 at 2.45 Å, none of Co2–Co4 at 2.54 Å and all of Co2–Co3 at 2.55 Å) lies 38 meV per Co higher. An order that turns over less often, as with two layers up and two down, or unevenly, as with one spin in four, lies closer to parallel spins, at +25 meV per Co with the full k-points, but isn't counted as the best other state. At least one more order whose period is longer than the shortest in its direction lies closer too, and isn't counted either. The list leaves out further states, from +53 up.", "The best other state, which lay at +67 meV per Co in the rougher runs, has relaxed into a structure that differs from the ground state's by a strain of up to 4.1% and shifts of up to 0.08 Å. A start with parallel spins that is relaxed from there reaches no clearly lower form."]}}